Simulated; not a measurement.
{"formula": "Zr2Ni", "space_group": "I4/mcm", "property": "relaxed structure and ground state", "method": {"name": "optB86b-vdW", "program": "VASP 6.6.1", "in_general": "The crystal is relaxed with density functional theory in VASP, a plane-wave PAW code, using optB86b-vdW, a nonlocal van der Waals functional, with spin. DFT starts from a learned potential's guess (PET-MAD or PET-OMat) where that lies near the starting structure, and from the starting structure too where the guess goes far. A few collinear magnetic orders are tried wherever a moment survives, and the relaxation keeps the starting symmetry unless such an order lowers it. All this is at 0 K, for perfectly ordered crystals, without zero-point energy, spin–orbit coupling or a Hubbard U. VASP gives the energies, forces and stresses, and our own optimiser moves the atoms and the cell, with the stress corrected for the finite cutoff."}, "values": {"volume_Å3_per_atom": 17.96, "density_g_per_cm3": 7.43, "formation_energy_eV_per_atom": -0.356, "band_gap_eV": 0.0, "magnetic_order": "none"}, "structure": {"cell": {"a": 6.455, "c": 5.174}, "sites": [["Zr", "8h", 0.1624, 0.6624, 0], ["Ni", "4a", 0, 0, 0.25]], "relaxed_in": "optB86b-vdW", "starting_structure": "a measured one from the Crystallography Open Database", "before_relaxation": {"space_group": "I4/mcm", "cell": {"a": 6.487, "c": 5.266}, "sites": [["Zr", "8h", 0.1641, 0.6641, 0], ["Ni", "4a", 0, 0, 0.25]]}}, "measured": ["Measured at an unlisted temperature: a = 6.487 Å and c = 5.266 Å (Zeitschrift für Physikalische Chemie (Frankfurt Am Main) 163, 219, 1989; COD 1539772). The relaxed volume is 2.7% smaller. In the measured cell, the relaxed fractional coordinates put every atom within 0.02 Å of its measured place."], "notes_on_the_results": {"notes": ["Relaxed Zr₂Ni: space group I4/mcm, 6 atoms in the primitive cell, 17.96 Å³ per atom, 7.43 g/cm³", "Neighbours: Zr has 4 Ni at 2.74 Å and 11 Zr at 2.96 to 3.42 Å. Ni has 2 Ni at 2.59 Å and 8 Zr at 2.74 Å.", "Formation energy: −0.356 eV per atom, from hcp Zr (space group P6_3/mmc) and ferromagnetic fcc Ni (space group Fm-3m).", "Magnetism: no moments. No lower state came from starting with parallel or opposed spins.", "Band gap (optB86b-vdW): none, so it is a metal. The density of states at the Fermi level, averaged over about 0.1 eV, is 1.06 per eV per atom."]}, "run_times": {"this_calculation": ["VASP, optB86b-vdW single point, 16 runs: from 40 s (6 atoms, 45 k-points, spin-polarised, light settings) to 4.1 min (12 atoms, 108 k-points, spin-polarised, light settings) on 16 vCPUs, summing to 31 min.", "The learned potential PET-OMat, finite-difference Hessian to precondition DFT's relaxation (6 atoms): 8 s on 4 vCPUs (AMD EPYC).", "VASP, optB86b-vdW relaxation (6 atoms, 192 k-points, 3 steps): 3.7 min on 16 vCPUs (AMD EPYC).", "VASP, optB86b-vdW single point with band energies (6 atoms, 8×8×8 k-mesh, bands at 106 k-points): 2.4 min on 16 vCPUs (AMD EPYC).", "Together these used 9.8 vCPU-hours."]}}